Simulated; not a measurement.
{"formula": "BiMnO4", "space_group": "Cmcm", "property": "relaxed structure and formation energy", "method": {"name": "r²SCAN+U (U = 1.7 eV on Mn)", "program": "dft", "known_error": "On oxides and halides with a U in our tests, it missed measured formation enthalpies by 0.03 eV per atom and volumes by 1% on average. Its competing phases and elements may have used any of our builds. Put on one zero, their energies agreed within 0.13 meV per atom in nine of ten, but about one magnetic run in fifty ended in another state."}, "notes": ["The values with spin–orbit coupling rest on a further run, with no atom moved and the spins started along c. All the others leave it out. In our tests on four compounds of Pb, formation energies lay 0.12 eV per atom below measured enthalpies on average without the coupling, and 0.03 below with it.", "The hull is built from a list of measured and predicted phases of these elements, in the same method. Most of those were relaxed by a learned potential and then loosely by DFT, which in a few left the potential's cell as it was.", "The energies of the metals with a U, and of O₂, F₂ and Cl₂, each have a shift that is fitted to measured formation enthalpies.", "A label such as O1 counts that element's sites, in the structure's order.", "The formation energy is relative to rhombohedral Bi, Mn's fitted energy and O₂'s fitted energy.", "In our tests on oxides, the gap in r²SCAN with a U missed measured ones by 0.5 eV on average, and was about as often too wide as too narrow.", "With spin–orbit coupling a gap in r²SCAN+U is usually too narrow, so it needn't be nearer the real one than the gap without.", "r²SCAN+U can choose the wrong magnetic order, or give one to a crystal that really has none."], "caution": "Some of these results are doubtful; see the notes after them.", "values": {"formation_energy_eV_per_atom": -1.36, "energy_above_hull_meV_per_atom": 186, "band_gap_eV": 1.39, "gap_is_direct": false, "least_direct_gap_eV": 1.5, "density_g_per_cm3": 6.25, "volume_Å3_per_atom": 14.51, "magnetic_order": "antiferromagnetic", "kind_of_order_is_decided_in_this_method": true, "net_moment_μB_per_formula_unit": 0.0, "formation_energy_with_spin_orbit_eV_per_atom": -1.273, "band_gap_with_spin_orbit_eV": 1.22, "dimensions_of_bonding": 3, "is_polar": false, "nearest_neighbours_Å": {"Mn–O": 1.67, "Bi–O": 2.3}, "neighbours": {"Bi": "8 O (6 at 2.30 to 2.43 and 2 at 2.92 Å)", "Mn": "4 O (2 at 1.67 and 2 at 1.72 Å) [MnO₄ tetrahedron, angles 95 to 113°]", "O1": "1 Mn at 1.72 Å and 2 Bi at 2.30 and 2.43 Å", "O2": "1 Mn at 1.67 Å and 2 Bi at 2.36 and 2.92 Å"}, "shortest_distances_of_other_pairs_Å": {"Bi–Mn": 3.08, "Bi–Bi": 3.92}, "lowest_mixture_of_other_formulas": [{"formula": "Bi3Mn3O11", "space_group": "Pn-3", "share_of_atoms": 0.944, "formation_energy_eV_per_atom": -1.637, "structure_is_by_analogy": true}, {"formula": "O2", "share_of_atoms": 0.056}], "energy_above_that_mixture_meV_per_atom": 186}, "structure": {"cell": {"a": 7.206, "b": 6.623, "c": 7.297}, "sites": [["Bi", "4c", 0, 0.1078, 0.25], ["Mn", "4c", 0, 0.6433, 0.25], ["O", "8f", 0, 0.1823, 0.5758], ["O", "8g", 0.1885, 0.4975, 0.25]], "relaxed_in": "r²SCAN+U (U = 1.7 eV on Mn)", "before_relaxation": {"source": "a calculated one from the Open Quantum Materials Database", "space_group": "Cmcm", "cell": {"a": 7.097, "b": 6.436, "c": 7.211}, "sites": [["Bi", "4c", 0, 0.1182, 0.25], ["Mn", "4c", 0, 0.6333, 0.25], ["O", "8f", 0, 0.1923, 0.5686], ["O", "8g", 0.1904, 0.4734, 0.25]]}}, "notes_on_the_results": {"notes": ["DFT reaches this structure both by itself and after a learned potential has taken the relaxation's first steps. No distortion of lower symmetry was looked for, except any that an order of spins or orbitals brings, so the crystal may be unstable against one.", "Through its 8 O, Bi shares edges with 2 Bi and 2 Mn, and corners with 4 Bi and 4 Mn. Through its 4 O, Mn shares edges with 2 Bi, and corners with 4 Bi.", "Another structure of this formula, one built by analogy with a form of BiVO₄, in space group I4_1/amd, lies 13 meV per atom below the crystal. That structure has a formation energy of −1.372 eV per atom and 14.0 Å³ per atom, and is listed with 12 atoms in its primitive cell. On its own mesh of k-points, that structure's gap is zero in r²SCAN+U (a full calculation may find another magnetic order, and a gap that differs by about 1 eV).", "Occupations of the d shells' natural orbitals, out of 1 for each spin, with U = 1.7 eV on Mn: Mn, majority 0.99, 0.98, 0.51, 0.50, 0.48 and minority 0.39, 0.38, 0.37, 0.27, 0.22.", "The electrons with a U may settle in several states, and this is the lowest that a search found in this cell.", "The band gap is indirect, from the zone-boundary point k = (1, 0, 0.5) to Γ. The least direct gap lies at a point near k = (0.94, 0, 0.5). Here k is in the reciprocal axes of the conventional cell."]}, "run_times": {"relaxation_and_ground_state": ["The learned potential PET-OMat, first guess at the structure, which DFT may not use (12 atoms): 9 s on 4 vCPUs (AMD EPYC).", "r²SCAN+U single point, 16 runs: from 7 s (12 atoms, 72 k-points, light settings) to 52 s (12 atoms, 216 k-points, spin-polarised) on 4 vCPUs (Intel Xeon), summing to 5.9 min.", "r²SCAN+U single point, 7 runs (spin-polarised): from 10 s (12 atoms, 256 k-points) to 18 s (24 atoms, 32 k-points, light settings) on 16 vCPUs (Intel Xeon), summing to 88 s.", "r²SCAN+U search for the lowest filling of the orbitals, 3 runs (12 atoms, 16 k-points, spin-polarised, light settings): 17 to 38 s each on 4 vCPUs (Intel Xeon), summing to 86 s.", "r²SCAN+U relaxation, 2 runs (12 atoms, spin-polarised): 12 s (72 k-points, 8 steps) and 14 s (108 k-points, 7 steps) on 16 vCPUs (Intel Xeon).", "r²SCAN+U single point with band energies, 4 runs (12 atoms, 216 k-points, spin-polarised): from 17 s (bands at 11 k-points) to 30 s (bands at 35 k-points) on 16 vCPUs (Intel Xeon), summing to 87 s.", "r²SCAN+U single point with band energies (12 atoms, 32 k-points, bands at 11 k-points, spin-polarised): 21 s on 4 vCPUs (Intel Xeon).", "r²SCAN+U+SOC single point with band energies, 2 runs (12 atoms, 32 k-points): 18 s (bands at 11 k-points) and 27 s (with a search for the band edges over many further k-points) on 16 vCPUs (Intel Xeon).", "Together these used 97 vCPU-minutes."]}}